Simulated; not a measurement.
{"formula": "CaWO4", "space_group": "I4_1/a", "property": "the gap's shift by zero-point motion and by warming, and its slope", "method": {"name": "the gap with temperature, starting from the crystal as relaxed in r²SCAN", "program": "VASP 6.6.1; our DFT code; the learned potential PET-OMAD; the learned potential PET-MAD", "settings": {"functional": "r2SCAN"}, "run_in": "r²SCAN", "by_quantity": ["band gap: r²SCAN's gap plus its shift to 300 K, by r²SCAN's harmonic phonons, and in part a learned potential's expansion of a structure that it relaxed and DFT didn't", "slope of the gap with temperature, zero-point shift of the gap: r²SCAN's harmonic phonons, and in part a learned potential's expansion of a structure that it relaxed and DFT didn't"], "in_general": "Second-order perturbation theory (Allen, Heine and Cardona, non-adiabatic) shifts the ground state's band edges by PBEsol's or r²SCAN's harmonic phonons, corrected for long polar waves. Thermal expansion comes from a learned potential, which relaxes the crystal itself, and its effect from the ground state's method. Anharmonicity, spin–orbit coupling and excitons are omitted. PBE's zero-point shifts mostly lie within 25% of measured ones (Miglio and others, 2020), and slopes are usually too gentle. A run that names no functional takes r²SCAN where the tool allows that for the crystal, and otherwise PBEsol. In our tests on 15 crystals, r²SCAN's zero-point shifts were 40% over measured ones at the median. PBEsol's shifts are ABINIT's or Quantum ESPRESSO 7.5's, with our own pseudopotentials. r²SCAN's are VASP's, from displaced supercells. Our scripts join the sums and work out α, the expansion, supercells' force constants and, outside ABINIT, the longest waves."}, "caution": "Some of these results are doubtful; see the notes after them.", "structure": {"origin_choice": 2, "cell": {"a": 5.241, "c": 11.345}, "sites": [["Ca", "4a", 0, 0.25, 0.125], ["W", "4b", 0, 0.25, 0.625], ["O", "16f", 0.1539, 0.0086, 0.7109]], "relaxed_in": "r²SCAN", "starting_structure": "a measured one from the Crystallography Open Database"}, "values": {"zero-point_shift_of_the_gap_with_r²SCAN's_phonons_in_meV": -685, "shift_of_the_gap_at_300_K_from_the_static_crystal's_with_r²SCAN's_phonons_in_meV": -843, "change_of_the_gap_with_temperature_near_300_K_with_r²SCAN's_phonons_in_meV/K": -1.003, "change_of_the_gap_with_temperature_near_300_K_at_a_fixed_lattice_with_r²SCAN's_phonons_in_meV/K": -1.026, "zero-point_shift_of_the_gap_at_a_fixed_lattice_with_r²SCAN's_phonons_in_meV": -690, "shift_of_the_gap_at_300_K_at_a_fixed_lattice_with_r²SCAN's_phonons_in_meV": -852, "band_gap_at_300_K_with_r²SCAN's_phonons_in_eV": 3.75, "Fröhlich_coupling_α_of_the_more_strongly_coupled_carrier_with_r²SCAN's_phonons": 5.5}, "notes_on_the_results": {"notes": ["The gap with temperature, by the non-adiabatic theory of Allen, Heine and Cardona in VASP, with r²SCAN's electrons and harmonic phonons in the ground state's own cell. Relaxed again in this calculation, the atoms move by up to 0.01 Å. Between the ground state's band edges this calculation has a gap of 4.48 eV.", "At a fixed lattice, zero-point motion moves the valence edge (at Γ) by +306 meV and the conduction edge (at Γ) by −385, and so the gap by −690. At 300 K these are +386, −466 and −852 meV.", "For comparison, the long-range field of polar phonons alone would bind a hole by 291 meV (α = 4.9, with ⟨√m⟩² = 3.1 electron masses), and an electron by 321 meV (α = 5.5, with ⟨√m⟩² = 3.7 electron masses). That is Fröhlich's αħω, with ε∞ = 3.6, ε₀ = 10.4 and a mean polar phonon of 59 meV. The Born charges and ε∞ are by perturbation theory in our DFT code, with r²SCAN.", "The phonons' mean energy is 46 meV. The atoms' root mean square displacements along one axis at 0 and 300 K are, in pm: O 5.9 and 9.8; Ca 4.8 and 8.4; W 3.1 and 7.8.", "The thermal expansion is by the quasi-harmonic approximation to first order, in the learned potential PET-OMAD, on a structure that the potential relaxed and DFT didn't. Put on the ground state's own cell, it changes the volume by +0.78% at 0 K and +1.42% at 300 K, by which temperature it has changed a by +0.41% and c by +0.59%. In r²SCAN that moves the gap by +5 and +9 meV, with a slope of +0.023 meV/K near 300 K. A second learned potential, PET-MAD, gives its own expansion, likewise of a structure that it relaxed, by which the gap in r²SCAN moves by +2 and +4 meV, with a slope of +0.011 meV/K. Such potentials' expansions are typically 10 to 20% off measurement, and they often err on which axis expands more.", "In all, the gap lies −685 meV from the static crystal's at 0 K, and −843 meV at 300 K. Near 300 K it changes by −1.003 meV/K: −1.026 by vibrations and +0.023 by expansion. With r²SCAN's static gap of 4.60 eV, that leaves 3.75 eV at 300 K.", "The phonons were calculated in one supercell, of 96 atoms and with one wave vector for its electrons, and interpolated to a mesh of 14×14×14, with a correction for longer polar waves. Halving that mesh moves the shifts at 0 and 300 K by 5 and 16 meV, and the slope by 0.08 meV/K. The sum's broadening, of 20 meV, makes the polar phonons' part of the slope a tenth or two too steep. Spin–orbit coupling is left out, which with W can change an edge and its shift."], "on_the_method": {"caveats": ["A second learned potential, PET-MAD, gives its own expansion, likewise of a structure that it relaxed, by which the gap in r²SCAN moves by +2 and +4 meV, with a slope of +0.011 meV/K. Such potentials' expansions are typically 10 to 20% off measurement, and they often err on which axis expands more."]}}, "run_times": {"this_calculation": ["Our DFT code, r²SCAN single point, 8 runs (12 atoms): from 3 s (75 k-points) to 15 s (245 k-points) on 4 vCPUs (Intel Xeon), summing to 69 s.", "Our DFT code, r²SCAN DFPT permittivity and Born charges with their ground state (12 atoms, 75 k-points): 33 s on 16 vCPUs (Intel Xeon).", "The learned potential PET-OMAD, relaxation, and quasi-harmonic phonons in supercells (12-atom unit cell): 80 s on 4 vCPUs (AMD EPYC).", "Our DFT code, r²SCAN single point with band energies, 8 runs (12 atoms, 75 k-points): from 4 s (bands at 10 k-points) to 15 s (bands at 24 k-points) on 4 vCPUs, summing to 60 s.", "The learned potential PET-MAD, relaxation, and quasi-harmonic phonons in supercells (12-atom unit cell): 1.8 min on 4 vCPUs (AMD EPYC)."]}}